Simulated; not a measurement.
{"formula": "Ti6Si2B", "space_group": "P-62m", "property": "relaxed structure and formation energy", "method": {"name": "r²SCAN", "program": "dft", "known_error": "On alloys and other crystals with few anions or none in our tests, it missed measured formation enthalpies by 0.05 eV per atom and volumes by 1.5% on average."}, "notes": ["A learned potential took the relaxation's first steps, and DFT finished it. No distortion of lower symmetry was looked for, except any that an order of spins or orbitals brings, so the crystal may be unstable against one.", "The hull is built from a list of measured and predicted phases of these elements, in the same method. Most of those were relaxed by a learned potential and then loosely by DFT, which in a few left the potential's cell as it was.", "In our tests the cohesive energies of 22 transition metals missed by 0.4 eV per atom on average, and a compound carries its elements' errors in proportion.", "The states at the Fermi level are averaged over about 0.1 eV.", "A label such as Ti1 counts that element's sites, in the structure's order.", "Our list of phases has no other structure of this formula, so none was compared."], "structure": {"cell": {"a": 6.771, "c": 3.305}, "sites": [["Ti", "3f", 0.2386, 0, 0], ["Ti", "3g", 0.5998, 0, 0.5], ["Si", "2c", "1/3", "2/3", 0], ["B", "1b", 0, 0, 0.5]], "relaxed_in": "r²SCAN", "before_relaxation": {"source": "a measured one from the Crystallography Open Database", "space_group": "P-62m", "cell": {"a": 6.801, "c": 3.338}, "sites": [["Ti", "3f", 0.2418, 0, 0], ["Ti", "3g", 0.5996, 0, 0.5], ["Si", "2c", "1/3", "2/3", 0], ["B", "1b", 0, 0, 0.5]]}}, "values": {"formation_energy_eV_per_atom": -0.694, "energy_above_hull_meV_per_atom": 0, "cohesive_energy_eV_per_atom": 5.54, "band_gap_eV": 0.0, "states_at_fermi_level_per_eV_per_atom": 0.52, "unenhanced_sommerfeld_coefficient_mJ_per_K2_per_mol_of_atoms": 1.21, "density_g_per_cm3": 4.48, "volume_Å3_per_atom": 14.58, "magnetic_order": "none", "dimensions_of_bonding": 3, "is_polar": false, "nearest_neighbours_Å": {"Ti–B": 2.31, "Ti–Si": 2.64}, "neighbours": {"Ti1": "2 B at 2.31 Å (91° apart), 2 Si at 2.64 Å and 10 Ti at 2.80 to 3.31 Å", "Ti2": "4 Si at 2.65 Å, 1 B at 2.71 Å and 8 Ti (4 at 2.88, 2 at 2.95 and 2 at 3.31 Å)", "Si": "9 Ti (3 at 2.64 and 6 at 2.65 Å)", "B": "9 Ti (6 at 2.31 and 3 at 2.71 Å)"}, "shortest_distances_of_other_pairs_Å": {"Si–Si": 3.31}, "lowest_mixture_of_other_formulas": [{"formula": "Ti2Si", "space_group": "I4/mcm", "share_of_atoms": 0.667, "formation_energy_eV_per_atom": -0.714, "structure_is_by_analogy": true}, {"formula": "TiB", "space_group": "Pnma", "share_of_atoms": 0.222, "formation_energy_eV_per_atom": -0.893, "structure_is_from": "the Materials Project"}, {"formula": "Ti", "share_of_atoms": 0.111}], "energy_above_that_mixture_meV_per_atom": -20}, "measured": ["Measured at an unlisted temperature: a = 6.801 Å and c = 3.338 Å (Ramos et al., Intermetallics, 2004; COD 1511329). The relaxed volume is 1.9% smaller. In the measured cell, the relaxed fractional coordinates put every atom within 0.03 Å of its measured place.", "The measured linear thermal expansion is 9.6 × 10⁻⁶/K, along c, from 298 to 873 K, by x-ray diffraction, on an arc-melted alloy (Rodrigues et al., Intermetallics, 2006). Expansion usually quickens as a crystal warms, so a value that takes in higher temperatures tends to lie above the one at 300 K.", "The measured linear thermal expansion is 9.7 × 10⁻⁶/K, in the basal plane, from 298 to 873 K, by x-ray diffraction, on an arc-melted alloy (Rodrigues et al., Intermetallics, 2006). Expansion usually quickens as a crystal warms, so a value that takes in higher temperatures tends to lie above the one at 300 K.", "Measured: volume 14.86 Å³/atom (diffraction)."], "notes_on_the_results": {"notes": ["The formation energy is relative to ω-Ti (lower in r²SCAN than its usual form), diamond Si and α-rhombohedral B.", "The relaxed crystal is itself among the listed phases, one from the Materials Project, and the Materials Project or the COD lists a sample in its space group.", "No lower state came from starting with parallel or opposed spins."]}, "run_times": {"relaxation_and_ground_state": ["r²SCAN single point, 11 runs: from 5 s (9 atoms, 297 k-points, light settings) to 89 s (18 atoms, 162 k-points, spin-polarised, light settings) on 4 vCPUs (AMD EPYC), summing to 4.5 min.", "r²SCAN single point, 3 runs (18 atoms, spin-polarised, light settings): from 26 s (198 k-points) to 2.1 min (216 k-points) on 16 vCPUs (AMD EPYC), summing to 4.7 min.", "r²SCAN relaxation (9 atoms, 396 k-points, 4 steps): 30 s on 4 vCPUs (AMD EPYC).", "r²SCAN single point with band energies (9 atoms, 432 k-points, bands at 162 k-points): 26 s on 4 vCPUs (AMD EPYC).", "Together these used 96 vCPU-minutes."]}}